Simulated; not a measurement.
{"formula": "LaRh2Si2", "space_group": "I4/mmm", "property": "surface energy and work function", "of": {"face": "(1 0 3)", "termination": "Rh, with Si at 0.38 Å beneath it as cut"}, "method": {"name": "r²SCAN on a slab", "program": "dft", "known_error": "In our r²SCAN tests, work functions were 0.2 eV too low on average and up to 0.7 (37 faces of 16 crystals), and five elements' mean surface energies within 21% of measurement; compounds' are untested."}, "notes": ["The surface stress is rough: in our test on one face of a metal, it went from 0.8 to 1.9 N/m with the mesh and the thickness.", "The cut breaks 18.0 La–Rh (3.31 Å), 12.0 La–Si (3.21 Å), 6.0 Rh–Rh (2.91 Å) and 6.0 Rh–Si (2.40 Å) bonds per nm², for the two new faces together.", "The slab is bare and stoichiometric. A learned potential (PET-OMat) chose its cut and starting positions, from which r²SCAN relaxed it. A reconstruction may have been missed, and no other thickness was tried."], "values": {"surface_energy_J_per_m2": 1.39, "work_function_eV": 3.66, "tensile_surface_stress_averaged_over_directions_N_per_m": 0.1, "outer_atoms_move_out_from_slab_middle_A": {"Rh": -0.35}}, "structure": {"cell": {"a": 4.12, "c": 10.382}, "sites": [["La", "2a", 0, 0, 0], ["Rh", "4d", 0, 0.5, 0.25], ["Si", "4e", 0, 0, 0.3695]], "relaxed_in": "r²SCAN", "starting_structure": "a calculated one from the Materials Project", "slab": {"atoms": 30, "thickness_A": 15.9, "surface_cell": {"a": 4.12, "b": 8.33, "gamma": 104.3}}}, "ground_state": {"method": "r²SCAN", "program": "dft", "energy_above_hull_meV_per_atom": 0, "magnetic_order": "none"}, "run_times": {"this_property": ["The learned potential PET-OMat, first guess at the structure, which DFT may not use (5 atoms): 12 s on 4 vCPUs (AMD EPYC).", "The learned potential PET-OMat, screening and relaxations of candidate slabs, 3 runs (at most 112 atoms): from 26 s (1 face) to 91 s (13 faces) on 16 vCPUs, summing to 2.5 min.", "r²SCAN relaxation in a fixed cell, 5 runs (cell with vacuum): from 15 s (15 atoms, 81 k-points, 5 steps) to 90 s (40 atoms, 35 k-points, 7 steps) on 16 vCPUs (AMD EPYC), summing to 3.7 min.", "r²SCAN single point, 4 runs: from 30 s (5 atoms, 2,548 k-points) to 48 s (5 atoms, 2,450 k-points) on 4 vCPUs (AMD EPYC), summing to 2.6 min.", "r²SCAN single point, 6 runs: from 28 s (10 atoms, 1,274 k-points) to 70 s (40 atoms, 70 k-points, cell with vacuum) on 16 vCPUs (AMD EPYC), summing to 4.2 min.", "Together these used 2.9 vCPU-hours.", "These runs were for 5 cuts of its faces together."]}}